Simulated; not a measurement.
{"formula": "Pd5Cu3", "space_group": "Cmmm", "property": "relaxed structure and formation energy", "method": {"name": "r²SCAN", "program": "dft", "known_error": "On alloys and other crystals with few anions or none in our tests, it missed measured formation enthalpies by 0.05 eV per atom and volumes by 1.5% on average. Its competing phases and elements may have used any of our builds. Put on one zero, their energies agreed within 0.13 meV per atom in nine of ten, but about one magnetic run in fifty ended in another state."}, "notes": ["A learned potential took the relaxation's first steps, and DFT finished it. No distortion of lower symmetry was looked for, except any that an order of spins or orbitals brings, so the crystal may be unstable against one.", "The hull is built from a list of measured and predicted phases of these elements, in the same method. Most of those were relaxed by a learned potential and then loosely by DFT, which in a few left the potential's cell as it was.", "In our tests the cohesive energies of 22 transition metals missed by 0.4 eV per atom on average, and a compound carries its elements' errors in proportion.", "The states at the Fermi level are averaged over about 0.1 eV.", "A label such as Pd1 counts that element's sites, in the structure's order.", "The formation energy is relative to fcc Pd (ferromagnetic in r²SCAN, unlike the real metal; the moments lower that metal by about 10 meV per Pd atom) and fcc Cu.", "Our list of phases has no other structure of this formula, so none was compared."], "structure": {"cell": {"a": 7.433, "b": 7.705, "c": 3.836}, "sites": [["Pd", "2a", 0, 0, 0], ["Pd", "4e", 0.25, 0.25, 0], ["Pd", "4h", 0.2641, 0, 0.5], ["Cu", "2b", 0.5, 0, 0], ["Cu", "4j", 0, 0.2452, 0.5]], "relaxed_in": "r²SCAN", "before_relaxation": {"source": "a calculated one from the Open Quantum Materials Database", "space_group": "Cmmm", "cell": {"a": 7.261, "b": 7.887, "c": 3.915}, "sites": [["Pd", "2a", 0, 0, 0], ["Pd", "4e", 0.25, 0.25, 0], ["Pd", "4h", 0.2672, 0, 0.5], ["Cu", "2b", 0.5, 0, 0], ["Cu", "4j", 0, 0.2398, 0.5]]}}, "values": {"formation_energy_eV_per_atom": -0.077, "energy_above_hull_meV_per_atom": 15, "cohesive_energy_eV_per_atom": 4.1, "band_gap_eV": 0.0, "states_at_fermi_level_per_eV_per_atom": 0.88, "unenhanced_sommerfeld_coefficient_mJ_per_K2_per_mol_of_atoms": 2.07, "density_g_per_cm3": 10.93, "volume_Å3_per_atom": 13.73, "magnetic_order": "none", "dimensions_of_bonding": 3, "is_polar": false, "nearest_neighbours_Å": {"Pd–Cu": 2.6, "Pd–Pd": 2.68}, "neighbours": {"Pd1": "8 Pd (4 at 2.68 and 4 at 2.74 Å) and 4 Cu at 2.69 Å [cuboctahedron]", "Pd2": "6 Cu (4 at 2.67 and 2 at 2.68 Å) and 6 Pd (2 at 2.68 and 4 at 2.72 Å) [cuboctahedron]", "Pd3": "6 Cu (2 at 2.60, 2 at 2.63 and 2 at 2.72 Å) and 6 Pd (4 at 2.72 and 2 at 2.74 Å) [cuboctahedron]", "Cu1": "8 Pd (4 at 2.60 and 4 at 2.68 Å) and 4 Cu at 2.74 Å [cuboctahedron]", "Cu2": "10 Pd at 2.63 to 2.72 Å and 2 Cu at 2.74 Å [cuboctahedron]"}, "lowest_mixture_of_other_formulas": [{"formula": "PdCu", "space_group": "Pm-3m", "share_of_atoms": 0.75, "formation_energy_eV_per_atom": -0.124, "structure_is_from": "the Materials Project"}, {"formula": "Pd", "share_of_atoms": 0.25}], "energy_above_that_mixture_meV_per_atom": 15}, "notes_on_the_results": {"notes": ["The relaxed crystal is itself among the listed phases, one from OQMD.", "No lower state came from starting with parallel or opposed spins."]}, "run_times": {"relaxation_and_ground_state": ["The learned potential PET-MAD, first guess at the structure, which DFT may not use (8 atoms): 13 s on 4 vCPUs (Intel Xeon).", "r²SCAN single point, 11 runs (8 atoms): from 9 s (320 k-points, light settings) to 46 s (800 k-points) on 4 vCPUs, summing to 3.6 min.", "r²SCAN single point, 2 runs (16 atoms, spin-polarised, light settings): 18 s (150 k-points) and 23 s (160 k-points) on 16 vCPUs (AMD EPYC).", "r²SCAN relaxation, 2 runs (8 atoms, 6 steps): 11 s (350 k-points) and 14 s (800 k-points) on 16 vCPUs (AMD EPYC).", "r²SCAN single point with band energies (8 atoms, 432 k-points, bands at 283 k-points): 11 s on 16 vCPUs (AMD EPYC).", "Together these used 36 vCPU-minutes."]}}